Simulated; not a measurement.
{"formula": "ScHf2ZrP4", "space_group": "P2/m", "property": "plasma frequency and Fermi velocity", "method": {"name": "r²SCAN", "program": "The DFT code and BoltzTraP2 26.3.1", "known_error": "In our tests on 28 metals, its plasma frequencies missed the measured ones by 13% in the median and were mostly too high, most of all in the magnets Fe and FeSn, at 1.7 and 2.6 times the measured."}, "notes": ["BoltzTraP2 interpolated the bands from 16930 irreducible k-points. The sums over the Fermi surface are at 300 K, without spin–orbit coupling. The plasma frequency is Drude's, unscreened. All electrons are taken to have one mean free path λ, which isn't calculated. Correlations that make electrons heavier are left out."], "structure": {"cell": {"a": 6.443, "b": 3.716, "c": 6.444, "beta": 109.38}, "sites": [["Sc", "1a", 0, 0, 0], ["Hf", "1e", 0.5, 0.5, 0], ["Hf", "1g", 0.5, 0, 0.5], ["Zr", "1f", 0, 0.5, 0.5], ["P", "2m", 0.2536, 0, 0.7523], ["P", "2n", 0.253, 0.5, 0.2499]], "relaxed_in": "r²SCAN", "starting_structure": "a calculated one from the Alexandria database"}, "values": {"plasma_frequency_eV": 5.45, "rms_fermi_velocity_1e5_m_per_s": 7.43, "resistivity_times_mean_free_path_1e-16_ohm_m2": 13.0, "lowest_plasma_frequency_eV": 5.29, "highest_plasma_frequency_eV": 5.56, "resistivity_times_mean_free_path_along_best_axis_1e-16_ohm_m2": 12.6, "resistivity_times_mean_free_path_along_worst_axis_1e-16_ohm_m2": 13.6}, "ground_state": {"method": "r²SCAN", "program": "dft", "energy_above_hull_meV_per_atom": 31, "magnetic_order": "none"}, "notes_on_the_results": {"notes": ["The plasma frequency is 5.56 eV at 7° from a, 5.49 along b and 5.29 at 7° from the normal to the ab plane, with a root mean square of 5.45. On their own k-mesh, these sums have 0.37 states per eV and atom at the Fermi level.", "The resistivity times λ is 12.6 × 10⁻¹⁶ Ω m² at 4° from a, 12.8 along b and 13.6 at 4° from the normal to the ab plane, with a harmonic mean of 13.0."]}, "run_times": {"this_property": ["r²SCAN single point with band energies, 23 runs (8 atoms, 324 k-points): from 9 s (bands at 144 k-points) to 30 s (bands at 1,881 k-points) on 16 vCPUs (AMD EPYC), summing to 8.3 min.", "BoltzTraP2, band interpolation and Boltzmann transport, 4 runs (8 atoms, 6 bands): from 6 s (396 irreducible k-points) to 38 s (2,869 irreducible k-points) on 4 vCPUs (AMD EPYC), summing to 62 s.", "BoltzTraP2, band interpolation and Boltzmann transport, 2 runs (8 atoms, 6 bands): 2.4 min (7,826 irreducible k-points) and 17 min (16,930 irreducible k-points) on 32 vCPUs.", "Together these used 12 vCPU-hours."]}}